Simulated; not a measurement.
{"material": "amorphous Hf₅₂Si₂₅Zr₂₃ oxide", "family": "amorphous high-κ oxides", "design": {"base": "Hf", "second": "Si", "second_percent": 25, "third": "Zr", "third_percent": 23, "fourth": null, "fourth_percent": 0, "nitrogen": 0}, "nominal_atomic_percent": {"Hf": 17.33, "O": 66.67, "Si": 8.33, "Zr": 7.67}, "method": "One cell of this glass, which learned potentials quenched from the melt and DFT then relaxed. One cell's values scatter about the glass's. Springs kept the hot anions from pairing. So fast a quench leaves more disorder than a real glass has, and the composition may really crystallise or unmix. VASP then calculated the cells in r²SCAN+rVV10 at one k-point, without spin. A cell counts as relaxed if no force is over 0.15 eV/Å. A learned potential proposes how the ions follow a strain or a field, and directions in which it slides are pinned. That can leave one cell's modulus a fifth too high. The moduli are Voigt's averages, an upper bound. Neighbours are counted within 1.32 times the cation's usual distance to its three nearest anions, and their means are over the cations. The mean bond length averages each kind of bond's median. The formation energy is from the elements' crystals and molecules, whose runs had their own cutoff and k-meshes, with no correction. The electrons' responses are plain r²SCAN's. The spectrum is of independent electrons on a finer mesh, with the empty bands raised by HSE06's shift. Tauc's line is fitted where α is 30,000 to 200,000 per cm, and no gap is given where it ends well below the cells' lowest transitions. The index is at 633 nm, from ε∞ in a finite field, with that spectrum's dispersion.", "check_against_measurements": {"summary": "Against measurements on dense films and bulk glasses of oxides and oxynitrides, this method's mean error, and its root-mean-square error in a change, were: density 1% low and 5% (45 cases); Young's modulus 18% low and 21% (29 cases); index 1% high and 3% (34 cases); dielectric constant κ 3% low and 37% (76 cases); Tauc gap 13% low and 23% (31 cases, and 1 with no value). Over amorphous materials of all sorts, they were 1% high and 2% for 50 bond lengths, and 1% high and 13% for 53 coordination numbers. No formation energy or thermal conductivity was compared.", "properties": {"density": {"bar": "met", "least_change_taken_as_resolved": "12%"}, "Young's modulus": {"bar": "missed, with an error in a change of 21% (23% among films), against a bar of 11% and 64% for predicting no change", "least_change_taken_as_resolved": "26%"}, "refractive index": {"bar": "missed, with an error in a change of 4.1% among films, against a bar of 3.5% and 19% for predicting no change", "least_change_taken_as_resolved": "7%"}, "dielectric constant κ": {"bar": "missed, with an error in a change of 37% (45% among films), against a bar of 15% and 90% for predicting no change", "least_change_taken_as_resolved": "57%"}, "Tauc gap": {"bar": "missed, with an error in a change of 23%, against a bar of 9% and 39% for predicting no change", "least_change_taken_as_resolved": "26%"}, "mean bond length": {"bar": "missed, with an error in a change of 2.7% among films, against a bar of 2% and 22% for predicting no change", "least_change_taken_as_resolved": "4%"}, "mean coordination number": {"bar": "missed, with an error in a change of 13% (15% among films), against a bar of 10% and 69% for predicting no change", "least_change_taken_as_resolved": "17%"}}}, "atoms_in_the_cell": {"Hf": 17, "O": 66, "Si": 8, "Zr": 8}, "density_g_per_cm3": 6.805, "youngs_modulus_gpa": 112.522, "mean_coordination": 5.727, "mean_bond_length_angstrom": 2.03, "formation_energy_ev_per_atom": -3.484, "static_dielectric_constant": 16.148, "refractive_index": 1.992, "tauc_gap_ev": 5.271, "bulk_modulus_gpa": 87.994, "shear_modulus_gpa": 43.719, "electronic_dielectric_constant": 3.859, "hse06_gap_between_levels_at_gamma_ev": 5.303, "failures": [], "structure_from_the_learned_potential": {"cubic_cell_side_angstrom": 10.76, "positions_angstrom": {"Hf": [[9.686, 6.033, 3.503], [2.771, 10.081, 0.143], [7.82, 8.113, 7.489], [8.014, 7.879, 0.741], [10.245, 10.04, 0.659], [2.255, 10.115, 3.612], [7.747, 1.139, 6.017], [3.129, 6.805, 3.918], [0.589, 4.856, 0.471], [3.213, 6.755, 0.097], [0.504, 7.895, 9.04], [7.799, 0.623, 9.769], [5.324, 10.305, 8.08], [1.229, 4.947, 6.139], [7.948, 4.313, 0.485], [3.72, 6.994, 7.433], [2.817, 2.876, 10.236]], "O": [[3.124, 1.186, 0.415], [1.173, 6.838, 0.056], [0.794, 2.967, 6.337], [1.266, 3.009, 1.309], [4.281, 7.396, 5.497], [2.109, 5.175, 4.442], [9.644, 3.524, 1.119], [1.245, 9.272, 7.539], [6.346, 6.306, 0.621], [10.18, 0.958, 1.68], [7.974, 9.976, 0.41], [6.459, 4.025, 1.994], [3.952, 2.799, 8.574], [1.684, 1.045, 7.922], [9.402, 8.755, 2.091], [7.496, 2.514, 10.493], [4.659, 6.261, 9.282], [7.159, 7.467, 9.428], [9.643, 8.192, 10.286], [9.43, 5.303, 10.06], [9.39, 3.761, 7.842], [1.495, 9.997, 1.813], [3.899, 8.97, 3.63], [6.81, 4.759, 9.434], [8.474, 5.971, 1.776], [0.244, 5.896, 8.12], [1.814, 7.012, 6.397], [9.725, 0.966, 6.821], [0.992, 9.634, 10.099], [0.373, 5.59, 2.302], [4.26, 0.775, 3.846], [7.285, 1.893, 7.87], [4.002, 3.072, 2.676], [2.663, 4.79, 0.152], [3.596, 5.069, 6.786], [9.782, 8.271, 7.383], [7.745, 5.46, 4.247], [5.92, 1.439, 1.931], [2.566, 7.513, 8.96], [3.925, 8.569, 0.504], [5.715, 0.796, 9.573], [10.154, 5.245, 5.348], [9.64, 7.793, 4.549], [3.888, 2.995, 5.303], [7.429, 9.937, 8.283], [6.374, 10.14, 3.654], [4.866, 3.238, 0.146], [6.954, 7.841, 2.653], [7.174, 8.453, 5.576], [6.599, 1.896, 4.463], [5.913, 0.104, 6.282], [0.789, 10.347, 5.034], [8.879, 0.079, 4.585], [10.418, 2.799, 3.488], [1.563, 8.136, 3.992], [3.419, 10.174, 8.889], [3.471, 10.136, 6.411], [6.081, 4.134, 6.567], [1.978, 1.551, 3.979], [9.812, 0.762, 9.699], [8.767, 2.784, 5.409], [5.354, 8.342, 7.545], [4.082, 6.413, 2.188], [4.982, 5.259, 4.397], [8.356, 6.015, 7.533], [0.924, 3.344, 9.506]], "Si": [[4.679, 4.356, 5.737], [9.547, 5.25, 8.431], [6.184, 6.22, 9.77], [2.389, 10.408, 7.62], [3.445, 2.229, 3.959], [5.888, 0.901, 3.46], [5.273, 2.91, 1.66], [10.634, 2.476, 1.936]], "Zr": [[6.175, 5.961, 2.809], [8.119, 4.488, 5.989], [10.711, 2.022, 8.262], [0.457, 8.456, 5.758], [5.15, 9.222, 5.217], [5.856, 2.89, 8.96], [10.716, 1.613, 5.053], [8.247, 9.136, 3.801]]}}, "structure_relaxed_by_dft": {"cubic_cell_side_angstrom": 10.717, "positions_angstrom": {"Hf": [[9.662, 5.946, 3.515], [2.803, 10.035, 0.136], [7.781, 8.081, 7.453], [7.991, 7.861, 0.732], [10.248, 10.009, 0.663], [2.255, 10.074, 3.603], [7.709, 1.116, 5.998], [3.11, 6.752, 3.889], [0.6, 4.858, 0.447], [3.225, 6.725, 0.105], [0.513, 7.885, 8.999], [7.755, 0.614, 9.761], [5.309, 10.266, 8.037], [1.227, 4.911, 6.163], [7.923, 4.294, 0.484], [3.699, 6.975, 7.407], [2.799, 2.856, 10.18]], "O": [[3.144, 1.179, 0.421], [1.186, 6.834, 0.076], [0.773, 2.934, 6.322], [1.293, 3.002, 1.302], [4.256, 7.352, 5.47], [2.07, 5.146, 4.445], [9.632, 3.508, 1.075], [1.227, 9.252, 7.502], [6.323, 6.297, 0.626], [10.161, 0.957, 1.728], [7.9, 9.923, 0.434], [6.429, 4.004, 1.975], [3.926, 2.784, 8.508], [1.693, 1.06, 7.93], [9.383, 8.723, 2.076], [7.459, 2.51, 10.448], [4.647, 6.232, 9.233], [7.132, 7.465, 9.391], [9.62, 8.185, 10.245], [9.379, 5.334, 10.039], [9.329, 3.743, 7.838], [1.51, 9.945, 1.794], [3.893, 8.913, 3.586], [6.798, 4.749, 9.394], [8.417, 5.918, 1.813], [0.254, 5.858, 8.108], [1.79, 6.987, 6.396], [9.678, 0.939, 6.804], [1.017, 9.612, 10.05], [0.386, 5.575, 2.288], [4.222, 0.766, 3.808], [7.258, 1.877, 7.836], [3.974, 3.068, 2.648], [2.662, 4.775, 0.106], [3.556, 5.046, 6.77], [9.741, 8.229, 7.355], [7.7, 5.42, 4.256], [5.89, 1.427, 1.9], [2.56, 7.502, 8.934], [3.984, 8.541, 0.475], [5.686, 0.797, 9.536], [10.105, 5.214, 5.379], [9.606, 7.732, 4.506], [3.845, 2.962, 5.285], [7.408, 9.911, 8.238], [6.356, 10.105, 3.631], [4.836, 3.24, 0.12], [6.927, 7.814, 2.653], [7.156, 8.414, 5.541], [6.557, 1.906, 4.446], [5.876, 0.101, 6.232], [0.781, 10.308, 5.011], [8.853, 0.09, 4.56], [10.359, 2.875, 3.478], [1.565, 8.102, 3.979], [3.413, 10.123, 8.838], [3.443, 10.089, 6.352], [6.028, 4.094, 6.574], [1.935, 1.546, 3.931], [9.777, 0.742, 9.697], [8.731, 2.762, 5.397], [5.348, 8.303, 7.504], [4.051, 6.36, 2.158], [4.938, 5.224, 4.387], [8.314, 6.0, 7.514], [0.901, 3.347, 9.465]], "Si": [[4.634, 4.321, 5.726], [9.502, 5.238, 8.413], [6.167, 6.206, 9.734], [2.378, 10.378, 7.577], [3.402, 2.225, 3.922], [5.86, 0.903, 3.435], [5.243, 2.899, 1.632], [10.61, 2.488, 1.936]], "Zr": [[6.18, 5.928, 2.811], [8.071, 4.456, 5.996], [10.655, 2.008, 8.235], [0.446, 8.416, 5.729], [5.134, 9.168, 5.175], [5.828, 2.893, 8.9], [10.648, 1.604, 5.009], [8.227, 9.099, 3.766]]}}, "run_times": ["melt and quench on the learned potential PET-MAD-S 1.6 (with VASP's single points, to correct its pressure), 6 runs (99 to 102 atoms): 7,285 to 7,891 s each on 4 vCPUs (AMD EPYC).", "r²SCAN+rVV10 relaxation in VASP, 6 runs (99 to 102 atoms): 333 to 674 s each on 16 vCPUs (AMD EPYC).", "r²SCAN response to a field in VASP, 4 runs (99 to 102 atoms): 1,675 to 2,453 s each on 16 vCPUs (AMD EPYC).", "r²SCAN+rVV10 force constants in VASP, 4 runs (99 to 102 atoms): 459 to 985 s each on 16 vCPUs (AMD EPYC, Intel Xeon).", "r²SCAN+rVV10 elastic constants in VASP, 6 runs (99 to 102 atoms): 785 to 1,317 s each on 16 vCPUs (AMD EPYC, Intel Xeon).", "HSE06 levels in VASP, 4 runs (99 to 102 atoms): 171 to 337 s each on 16 vCPUs (AMD EPYC, Intel Xeon).", "r²SCAN optical spectrum in VASP, 4 runs (99 to 102 atoms): 677 to 1,122 s each on 16 vCPUs (AMD EPYC, Intel Xeon)."]}